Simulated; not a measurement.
{"formula": "EuRu2Ge2", "space_group": "I4/mmm", "property": "optical response and colour of a metal", "method": {"name": "r²SCAN", "program": "dft", "known_error": "In our tests on 21 metals, its reflectance near 633 nm missed the measured one by 4 percentage points in the median, but by 19 to 28 in copper, TiN and AuAl₂, and in an earlier test by 38 in VN."}, "notes": ["The spectrum is that of independent particles, without local fields or spin–orbit coupling. The free electrons' damping isn't calculated, but taken as 0.1 eV. The transitions between bands are smeared by 0.1 eV, and their lifetimes, which would smooth peaks and dips, are left out.", "A reflectance is a flat surface's at normal incidence, and the colour is that of its mirror reflection in daylight. They and ε are means over polarisations. The film is free-standing and has that mean ε, and the sunlight is AM1.5G. The sphere is far smaller than the wavelength, and a value for a range is a mean over photon energy.", "These are the figures of the magnetic order that is given, and can change much with that order. The plasma energy and colour can be far off if the moments are false. r²SCAN misplaces the f levels of Eu, so the transitions from or to them are unreliable.", "The lowest plasmon is taken as the first energy at which ε₁ rises through zero with an ε₂ under 2, or under 5 if that zero is sharp. The strongest peak of energy loss can lie far higher. Over 8 eV ε₁ often grazes zero, so the plasmon can be many eV wide, and another zero could have counted. Its energy hasn't been tested against measurement.", "The remaining notes are on the crystal's structure and ground state.", "r²SCAN puts Eu's filled 4f levels too high, which narrows the gap of a compound of divalent Eu or closes it, and its volume can be 5% too small.", "r²SCAN can choose the wrong magnetic order in a metal."], "values": {"unscreened_plasma_energy_of_free_electrons_eV": 3.1, "least_unscreened_plasma_energy_over_polarisations_eV": 3.04, "polarisation_of_plasmon_and_onset": "none, as they are those of the mean ε", "lowest_plasmon_eV": 15.79, "interband_onset_eV": null, "reflectance_percent": {"450 nm": 41, "550 nm": 43, "633 nm": 44, "650 nm": 44}, "permittivity_at_633_nm": {"ε1": 4.7, "ε2": 15}, "interband_ε2": {"0.5 eV": 47, "0.75 eV": 34, "1 eV": 25, "1.25 eV": 16, "1.5 eV": 13, "2 eV": 15, "3 eV": 12, "5 eV": 8.5}, "colour_CIELAB": {"L*": 72, "a*": 0, "b*": 2, "C*": 2}, "sunlight_absorbed_by_an_opaque_piece_percent": 51, "daylight_through_a_10_nm_film_percent": 31, "width_of_hyperbolic_range_eV": 0.0, "absorption_of_a_small_sphere_in_water_um2_per_um3": {"400 to 700 nm": 16, "700 to 1350 nm": 7.8}, "mean_interband_ε2_from_800_to_2500_nm": 26}, "structure": {"cell": {"a": 4.282, "c": 10.095}, "sites": [["Eu", "2a", 0, 0, 0], ["Ru", "4d", 0, 0.5, 0.25], ["Ge", "4e", 0, 0, 0.3633]], "relaxed_in": "r²SCAN", "starting_structure": "a calculated one from the Materials Project"}, "ground_state": {"method": "r²SCAN", "program": "dft", "energy_above_hull_meV_per_atom": 0, "magnetic_order": "ferromagnetic"}, "notes_on_the_results": {"notes": ["The DFT code found the electrons' ground state again for the spectrum, with its own PAW datasets, at the structure that an earlier build had relaxed. The spectrum's ε₁ includes, at each photon energy, the part from the empty bands above those that are summed, and from the atoms' cores where their datasets allow that.", "The free electrons' plasma energy is 3.10 eV (3.0 across c and 3.2 along c). The mean ε₁ first rises through zero at 1.35 eV, but with an ε₂ of 14 that is too damped to count as a plasmon. The lowest zero that is sharp, or has little loss, is the plasmon at 15.79 eV.", "Up to 8 eV, the mean ε₂ of the transitions between bands has a local peak of 10 at 4.5 eV. It is already over 1 at 0.3 eV, the lowest energy that is looked at, so no onset is given. A clear window, in which it stays under 1 just above the plasmon, is looked for only where the plasmon lies under 5 eV.", "At 633 nm, depending on the polarisation, it reflects 47% across c and 38% along c, a contrast of 9 points.", "Between 0.5 and 5 eV, a small sphere of it in water absorbs with its most prominent peak at 3.88 eV, where its cross-section for each volume is 38 μm² per μm³ and ε is 0.07 + 7.4i for the polarisation that absorbs most. By 5 eV that cross-section has risen further, to 52. The sphere's plasmon needs ε₁ near −3.5 and a small ε₂.", "From 5.16 eV to 6.22 eV, ε₁ is negative for one polarisation and positive for another, and that is the widest of several such stretches. But to count as hyperbolic it has to be larger in size than ε₂ in both, and no such range is 0.05 eV wide. Within that stretch it comes nearest at 5.60 eV, where ε is 0.88 + 5.9i across c and −0.90 + 8.4i along c."]}, "run_times": {"this_property": ["r²SCAN single point with independent-particle optics (5 atoms, 1,024 k-points, 50 empty bands, k·p interpolation between the k-points, spin-polarised): 85 s on 16 vCPUs (Intel Xeon)."]}}